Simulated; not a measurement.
{"formula": "K9O2Br3F", "space_group": "P-3m1", "property": "relaxed structure and formation energy", "method": {"name": "r²SCAN+rVV10", "program": "dft"}, "notes": ["A learned potential took the relaxation's first steps, and DFT finished it. No distortion of lower symmetry was looked for, except any that an order of spins or orbitals brings, so the crystal may be unstable against one.", "The hull is built from a list of measured and predicted phases of these elements, in the same method. Most of those were relaxed by a learned potential and then loosely by DFT, which in a few left the potential's cell as it was.", "The states at the Fermi level are averaged over about 0.1 eV.", "A label such as K1 counts that element's sites, in the structure's order.", "The formation energy is relative to bcc K, O₂ molecules, solid Br₂ and F₂ molecules.", "Our list of phases has no other structure of this formula, so none was compared."], "values": {"formation_energy_eV_per_atom": -1.613, "energy_above_hull_meV_per_atom": 64, "cohesive_energy_eV_per_atom": 2.9, "band_gap_eV": 0.0, "states_at_fermi_level_per_eV_per_atom": 0.11, "unenhanced_sommerfeld_coefficient_mJ_per_K2_per_mol_of_atoms": 0.27, "density_g_per_cm3": 2.49, "volume_Å3_per_atom": 28.55, "magnetic_order": "none", "dimensions_of_bonding": 3, "is_polar": false, "nearest_neighbours_Å": {"K–O": 2.52, "K–F": 2.69, "K–Br": 3.67}, "neighbours": {"K1": "2 O at 2.63 Å (180° apart), 8 K (4 at 3.64 and 4 at 3.69 Å) and 4 Br (2 at 3.69 and 2 at 3.74 Å) [KO₂Br₄ octahedron, uneven bonds]", "K2": "1 O at 2.52 Å, 1 F at 2.69 Å (O–K–F 179°), 4 K (2 at 3.61 and 2 at 3.64 Å) and 4 Br (1 at 3.67, 1 at 3.68 and 2 at 3.70 Å) [KOFBr₄ octahedron, uneven bonds]", "O": "6 K (3 at 2.52 and 3 at 2.63 Å)", "Br1": "12 K (6 at 3.68 and 6 at 3.69 Å)", "Br2": "12 K (3 at 3.67, 6 at 3.70 and 3 at 3.74 Å)", "F": "6 K at 2.69 Å"}, "lowest_mixture_of_other_formulas": [{"formula": "K6OBr4", "space_group": "R-3c", "share_of_atoms": 0.55, "formation_energy_eV_per_atom": -1.779, "structure_is_by_analogy": true}, {"formula": "K2O", "space_group": "Fm-3m", "share_of_atoms": 0.25, "formation_energy_eV_per_atom": -1.214, "structure_is_from": "the Materials Project"}, {"formula": "KF", "space_group": "Fm-3m", "share_of_atoms": 0.133, "formation_energy_eV_per_atom": -2.967, "structure_is_from": "the Materials Project"}, {"formula": "K", "share_of_atoms": 0.067}], "energy_above_that_mixture_meV_per_atom": 64}, "structure": {"cell": {"a": 7.388, "c": 9.06}, "sites": [["K", "3e", 0.5, 0, 0], ["K", "6i", 0.1704, 0.8296, 0.327], ["O", "2d", "1/3", "2/3", 0.1701], ["Br", "1a", 0, 0, 0], ["Br", "2d", "1/3", "2/3", 0.6604], ["F", "1b", 0, 0, 0.5]], "relaxed_in": "r²SCAN+rVV10", "before_relaxation": {"source": "a calculated one from the Alexandria database", "space_group": "P-3m1", "cell": {"a": 7.579, "c": 9.301}, "sites": [["K", "3e", 0.5, 0, 0], ["K", "6i", 0.1718, 0.8282, 0.3257], ["O", "2d", "1/3", "2/3", 0.1693], ["Br", "1a", 0, 0, 0], ["Br", "2d", "1/3", "2/3", 0.6533], ["F", "1b", 0, 0, 0.5]]}}, "notes_on_the_results": {"notes": ["No moments survive from a start with parallel spins.", "Its Fermi level lies about 1.1 eV above a gap of about 1.4 eV, with 1 electron between them for every 15 atoms."], "on_the_method": {"known_error": "On compounds with a large volume per atom in our tests, it missed measured formation enthalpies by 0.06 eV per atom and volumes by 1.7% on average. Its competing phases and elements may have used any of our builds. Put on one zero, their energies agreed within 0.13 meV per atom in nine of ten, but about one magnetic run in fifty ended in another state."}}, "run_times": {"relaxation_and_ground_state": ["The learned potential PET-MAD, first guess at the structure, which DFT may not use (15 atoms): 12 s on 4 vCPUs (Intel Xeon).", "r²SCAN+rVV10 single point, 2 runs (15 atoms): 18 s (100 k-points, light settings) and 22 s (18 k-points, spin-polarised) on 4 vCPUs (Intel Xeon).", "r²SCAN+rVV10 single point, 2 runs (15 atoms): 6 s (288 k-points) and 9 s (100 k-points, spin-polarised, light settings) on 16 vCPUs.", "r²SCAN+rVV10 relaxation (15 atoms, 100 k-points, 4 steps): 12 s on 16 vCPUs (Intel Xeon).", "r²SCAN+rVV10 single point with band energies (15 atoms, 135 k-points, bands at 74 k-points): 16 s on 16 vCPUs (Intel Xeon).", "Together these used 15 vCPU-minutes."]}}